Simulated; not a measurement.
{"formula": "CsMoO2(PO4)", "space_group": "Fddd", "property": "band gap", "method": {"name": "HSE06, without phonons or spin–orbit coupling, but for the values that name the coupling", "program": "dft"}, "notes": ["HSE06's band edges were sought on its k-mesh, at points where the ground state's bands lie at or near their edges, and where its own levels pointed to a narrower gap. So a place that symmetry doesn't fix is usually taken from those bands, and is only rough.", "Coordinates of k are in the reciprocal axes of the conventional cell."], "structure": {"origin_choice": 2, "cell": {"a": 11.006, "b": 12.787, "c": 16.161}, "sites": [["Cs", "16e", 0.317, 0.125, 0.125], ["Mo", "16f", 0.125, 0.4077, 0.125], ["P", "16g", 0.125, 0.125, 0.4954], ["O", "32h", 0.0297, 0.073, 0.4373], ["O", "32h", 0.0656, 0.0393, 0.7032], ["O", "32h", 0.0619, 0.3232, 0.194]], "relaxed_in": "r²SCAN", "starting_structure": "a measured one from the Crystallography Open Database"}, "values": {"band_gap_eV": 4.32, "gap_type": "indirect", "valence_top_at": "Γ", "conduction_bottom_at": "near k = (0.89, 0, 0)", "least_direct_gap_eV": 4.38, "least_direct_gap_at": "Γ", "band_gap_with_spin_orbit_eV": 4.32}, "ground_state": {"method": "r²SCAN", "program": "dft", "energy_above_hull_meV_per_atom": 0, "band_gap_eV": 3.12, "magnetic_order": "none"}, "notes_on_the_results": {"notes": ["Spin–orbit coupling doesn't change the gap in r²SCAN on this structure, and so is taken not to change HSE06's."], "on_the_method": {"known_error": "In our tests on 35 oxides of early transition metals to which it gave over 4 eV, HSE06's gap was always wider than the measured one, mostly an edge of absorption, by 1.0 eV on average."}}, "run_times": {"this_property": ["HSE06 single point with band energies (36 atoms, 16 k-points, bands at 2 k-points): 47 s on 16 vCPUs (AMD EPYC).", "r²SCAN+SOC single point with band energies (36 atoms, 16 k-points, with a search for the band edges over many further k-points): 46 s on 16 vCPUs (AMD EPYC).", "Together these used 25 vCPU-minutes.", "Of these, the runs added for a study of the band edges with spin–orbit coupling (methods run: r²SCAN+SOC) used 12 vCPU-minutes.", "A calculation may also rest on runs that weren't added for it."]}}